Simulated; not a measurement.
{"formula": "BiSCl", "space_group": "Pnma", "property": "relaxed structure and ground state", "method": {"name": "r²SCAN0", "program": "dft", "in_general": "The crystal is relaxed with density functional theory in a plane-wave PAW code, using r²SCAN0, a hybrid of r²SCAN with a quarter of exact exchange, with spin. DFT starts from a learned potential's guess (PET-MAD or PET-OMat) where that lies near the starting structure, and from the starting structure too where the guess goes far. A few collinear magnetic orders are tried wherever a moment survives, and the relaxation keeps the starting symmetry unless such an order lowers it. All this is at 0 K, for perfectly ordered crystals, without zero-point energy, spin–orbit coupling, a Hubbard U or long-range dispersion forces. Here r²SCAN relaxes each crystal first and searches its magnetic orders. r²SCAN0 then relaxes it again on a coarser k-mesh, and its energy is corrected to the usual mesh by the change that r²SCAN shows between the two. In HSE06, where we tested it, that leaves an error of about 2 meV per atom in an insulator, and up to 20 in a metal. Where both functionals give a crystal no moments and a gap of over 0.15 eV, and r²SCAN shows that the coarser mesh displaces its structure, that is corrected in the same way.", "caveats": ["Spin–orbit coupling, which is left out, may narrow this gap. In our tests on 266 insulators with bismuth, pooled over methods from PBE and r²SCAN to hybrids and G₀W₀, it took 0.45 eV off the gap in the median, and up to 1.7."]}, "structure": {"cell": {"a": 7.775, "b": 3.987, "c": 10.478}, "sites": [["Bi", "4c", 0.1277, 0.25, 0.1304], ["S", "4c", 0.3193, 0.25, 0.4606], ["Cl", "4c", 0.0291, 0.25, 0.7074]], "relaxed_in": "r²SCAN0", "starting_structure": "a measured one from the Crystallography Open Database", "before_relaxation": {"space_group": "Pnma", "cell": {"a": 7.751, "b": 3.995, "c": 9.992}, "sites": [["Bi", "4c", 0.1397, 0.25, 0.1323], ["S", "4c", 0.3214, 0.25, 0.4514], ["Cl", "4c", 0.0194, 0.25, 0.6927]]}}, "values": {"volume_Å3_per_atom": 27.07, "density_g_per_cm3": 5.65, "formation_energy_eV_per_atom": -0.75, "band_gap_eV": 3.62, "least_direct_gap_eV": 3.75, "magnetic_order": "none"}, "measured": ["Measured at an unlisted temperature: a = 7.751 Å, b = 3.995 Å and c = 9.992 Å (Voutsas and Rentzeperis, Zeitschrift für Kristallographie 152, 109, 1980; COD 8103601). The relaxed volume is 5.0% larger. In the measured cell, the relaxed fractional coordinates put every atom within 0.17 Å of its measured place."], "notes_on_the_results": {"notes": ["Relaxed BiSCl: space group Pnma, 12 atoms in the primitive cell, 27.07 Å³ per atom, 5.65 g/cm³", "Neighbours: Bi has 3 S (1 at 2.58 and 2 at 2.70 Å) and 4 Cl (2 at 2.89 and 2 at 3.43 Å). S has 3 Bi (1 at 2.58 and 2 at 2.70 Å). Cl has 4 Bi (2 at 2.89 and 2 at 3.43 Å, the nearest two 87° apart). The shortest Bi–Bi distance is 3.92 Å.", "The strongest bonds, judged by their lengths, form chains, and the shortest contact between those is Bi–Cl at 3.43 Å.", "Formation energy: −0.750 eV per atom, from rhombohedral Bi (space group R-3m), orthorhombic S₈ (space group Fddd) and Cl₂ molecules.", "Magnetism: no moments.", "r²SCAN had relaxed the crystal to 27.25 Å³ per atom.", "Band gap (r²SCAN0): 3.62 eV, indirect, from a point near k = (0, 0.19, 0) to Γ. The least direct gap is 3.75 eV, at Γ. Spin–orbit coupling, which is left out, may narrow this gap. In our tests on 266 insulators with bismuth, pooled over methods from PBE and r²SCAN to hybrids and G₀W₀, it took 0.45 eV off the gap in the median, and up to 1.7. On this structure r²SCAN's gap is 2.30 eV, and its least direct gap is 2.42 eV. Here k is in the reciprocal axes of the conventional cell."]}, "run_times": {"this_calculation": ["r²SCAN single point, 3 runs (12 atoms): from 6 s (20 k-points) to 12 s (120 k-points) on 4 vCPUs (AMD EPYC), summing to 27 s.", "r²SCAN relaxation (12 atoms, 36 k-points, 9 steps): 16 s on 4 vCPUs (AMD EPYC).", "r²SCAN relaxation (12 atoms, 120 k-points, 2 steps): 18 s on 16 vCPUs (Intel Xeon).", "r²SCAN0 relaxation (12 atoms, 20 k-points, 6 steps): 1.8 min on 16 vCPUs (Intel Xeon).", "r²SCAN single point with band energies (12 atoms, 36 k-points, bands at 68 k-points): 12 s on 16 vCPUs (Intel Xeon).", "r²SCAN single point with band energies, 2 runs (12 atoms, 36 k-points): 7 s (bands at 7 k-points) and 9 s (bands at 27 k-points) on 4 vCPUs (AMD EPYC).", "r²SCAN0 single point with band energies (12 atoms, 32 k-points, bands at 2 k-points): 19 s on 16 vCPUs (AMD EPYC).", "Together these used 45 vCPU-minutes."]}}